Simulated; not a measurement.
{"formula": "BaMgF4", "space_group": "Cmc2_1", "property": "the elastic constants, and the bulk, shear and Young's moduli, in a hybrid", "method": {"name": "small strains in a hybrid, starting from the crystal as relaxed in PBE0", "program": "dft", "run_in": "PBE0", "as_run": ["The DFT code strained the relaxed crystal in PBE0. Its stresses are corrected for a coarse k-mesh by runs of r²SCAN."], "by_quantity": ["bulk modulus: PBE0, Hill's mean"], "in_general": "The crystal is strained slightly along each independent direction, in the hybrid that relaxed it and its own magnetic order. Each cell's atoms are relaxed on a coarse k-mesh, and r²SCAN's change of stress on a fine one corrects for that, except in a magnetic or correlated insulator, or where a strain nearly closes r²SCAN's gap. The moduli are Hill's means at 0 K. The DFT code relaxes the crystal and each strained cell's atoms, and gives the stresses. Our own scripts combine them and fit the constants."}, "notes": ["The DFT code strained the relaxed crystal in PBE0. Its stresses are corrected for a coarse k-mesh by runs of r²SCAN."], "structure": {"cell": {"a": 4.114, "b": 14.705, "c": 5.856}, "sites": [["Ba", "4a", 0, 0.1506, 0], ["Mg", "4a", 0, 0.4161, 0.0424], ["F", "4a", 0, 0.0791, 0.5562], ["F", "4a", 0, 0.3044, 0.2321], ["F", "4a", 0, 0.338, 0.774], ["F", "4a", 0, 0.4729, 0.3582]], "relaxed_in": "PBE0", "starting_structure": "a measured one from the Crystallography Open Database"}, "values": {"bulk_modulus_in_GPa": 61, "shear_modulus_in_GPa": 32, "Young's_modulus_in_GPa": 81}, "notes_on_the_results": {"notes": ["Elastic constants in GPa (atoms relaxed under strains of about 1%, x along a and y in the plane of a and b): C₁₁ = 135, C₁₂ = 35.1, C₁₃ = 66.4, C₂₂ = 78.0, C₂₃ = 30.9, C₃₃ = 99.5, C₄₄ = 22.1, C₅₅ = 54.1, C₆₆ = 31.0.", "A polycrystal, by Hill's mean: bulk modulus 60.8 GPa, shear modulus 31.6 GPa, Young's modulus 80.7 GPa, Poisson's ratio 0.28.", "Held at the hybrid's lattice and not its own, and with its atoms relaxed, r²SCAN gives a bulk modulus of 58.6 GPa and a shear modulus of 32.5 GPa."]}, "run_times": {"this_calculation": ["r²SCAN relaxation in a fixed cell for the elastic constants, 7 runs (12 atoms, 135 k-points): from 17 s (5 steps) to 57 s (7 steps) on 16 vCPUs, summing to 4.0 min.", "PBE0 relaxation in a fixed cell for the elastic constants, 6 runs (12 atoms, 36 k-points): from 2.6 min (5 steps) to 3.4 min (6 steps) on 16 vCPUs, summing to 17 min.", "r²SCAN single point for the elastic constants, 12 runs (12 atoms): from 7 s (36 k-points) to 18 s (135 k-points) on 4 vCPUs (Intel Xeon), summing to 2.5 min.", "Together these used 5.8 vCPU-hours."]}}